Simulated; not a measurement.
{"formula": "Ca3AgGa", "space_group": "Cmcm", "property": "electric field gradients and quadrupole couplings", "method": {"name": "r²SCAN", "program": "dft", "known_error": "In our tests on 74 crystals, 83 quadrupole couplings of various elements lay typically 10% from the measured ones, and within 25% four times in five, though small ones can be far off."}, "notes": ["The gradients are for atoms at rest. Vzz is the tensor's principal value of largest size. A coupling is the size of eQVzz/h, for the isotope's tabulated quadrupole moment Q (Stone, IAEA, INDC(NDS)-0833, 2021). A site's number counts its element's sites in the structure's order."], "caution": "Some of these results are doubtful; see the notes after them.", "values": {"sites": {"Ca1": {"Vzz_1e21_V_per_m2": -0.85, "asymmetry": 0.25, "isotope": "43Ca", "quadrupole_coupling_size_MHz": 0.843, "highest_NQR_line_MHz": 0.179}, "Ca2": {"Vzz_1e21_V_per_m2": 0.23, "asymmetry": 0.06, "isotope": "43Ca", "quadrupole_coupling_size_MHz": 0.223, "highest_NQR_line_MHz": 0.048}, "Ca3": {"Vzz_1e21_V_per_m2": -0.61, "asymmetry": 0.67, "isotope": "43Ca", "quadrupole_coupling_size_MHz": 0.6, "highest_NQR_line_MHz": 0.122}, "Ag": {"Vzz_1e21_V_per_m2": 1.88, "asymmetry": 0.17}, "Ga": {"Vzz_1e21_V_per_m2": -0.47, "asymmetry": 0.24, "Vzz_axis": "along b", "isotope": "69Ga", "quadrupole_coupling_size_MHz": 1.94, "highest_NQR_line_MHz": 0.981}}}, "structure": {"cell": {"a": 5.237, "b": 20.585, "c": 5.227}, "sites": [["Ca", "4c", 0, 0.0751, 0.25], ["Ca", "4c", 0, 0.2492, 0.25], ["Ca", "4c", 0, 0.4231, 0.25], ["Ag", "4c", 0, 0.6615, 0.25], ["Ga", "4c", 0, 0.8415, 0.25]], "relaxed_in": "r²SCAN", "starting_structure": "a calculated one from the Alexandria database"}, "ground_state": {"method": "r²SCAN", "program": "dft", "energy_above_hull_meV_per_atom": 44, "magnetic_order": "none"}, "notes_on_the_results": {"notes": ["At Ga, a coarser mesh of k-points changes the gradient by 23%.", "By Löwdin's projections, Ga's p orbital along the axis of Vzz holds 0.98 electrons, and the two across it 0.94 each on average. These counts move charge from anions to cations, so they compare only between sites with like neighbours, and to about 0.03 electron. In our tests an imbalance of under 0.2 electron followed the gradient poorly.", "At Ca1, Ca2, Ca3 and Ag, a coarser mesh of k-points may change the gradient by up to a quarter, or by 0.04 × 10²¹ V/m² where it is small."]}, "run_times": {"this_property": ["r²SCAN single point with electric field gradients, 2 runs (10 atoms): 14 s (672 k-points) and 15 s (1,440 k-points) on 16 vCPUs (AMD EPYC).", "r²SCAN single point (10 atoms, 320 k-points): 29 s on 4 vCPUs (AMD EPYC).", "Together these used 9.7 vCPU-minutes."]}}